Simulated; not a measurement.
{"formula": "BeSiN2", "space_group": "Pna2_1", "property": "the elastic constants, and the bulk, shear and Young's moduli", "method": {"name": "small strains, starting from the crystal as relaxed in PBE", "program": "our DFT code", "run_in": "PBE", "as_run": ["Our DFT code strained the relaxed crystal, in PBE."], "in_general": "The cell is strained slightly along each independent direction, its atoms are relaxed, and the elastic constants are read from the stresses, in the ground state's own method and magnetic order. The moduli are Hill's means for a dense polycrystal at 0 K. They say how a perfect crystal gives at first, and nothing of when it yields or breaks. Our DFT code, VASP or ABINIT gives the forces and stresses, and our own scripts fit the constants to them. Outside our DFT code they also relax the atoms, and they correct VASP's stress for its cutoff."}, "notes": ["Our DFT code strained the relaxed crystal, in PBE."], "values": {"bulk_modulus_in_GPa": 220, "shear_modulus_in_GPa": 173, "Young's_modulus_in_GPa": 411}, "structure": {"cell": {"a": 5, "b": 5.775, "c": 4.701}, "sites": [["Be", "4a", 0.0831, 0.1252, 0], ["Si", "4a", 0.0852, 0.625, -0.0005], ["N", "4a", 0.0841, 0.1273, 0.3785], ["N", "4a", 0.0796, 0.6229, 0.3746]], "relaxed_in": "PBE", "starting_structure": "a measured one from the Crystallography Open Database"}, "notes_on_the_results": {"notes": ["Elastic constants in GPa (atoms relaxed under strains of about 1%, x along a and y in the plane of a and b): C₁₁ = 488, C₁₂ = 117, C₁₃ = 76.5, C₂₂ = 455, C₂₃ = 75.6, C₃₃ = 502, C₄₄ = 154, C₅₅ = 147, C₆₆ = 180.", "A polycrystal, by Hill's mean: bulk modulus 220 GPa, shear modulus 173 GPa, Young's modulus 411 GPa, Poisson's ratio 0.19."]}, "run_times": {"this_calculation": ["Our DFT code, PBE relaxation in a fixed cell for the elastic constants, 6 runs (16 atoms, 150 k-points): from 7 s (4 steps) to 11 s (5 steps) on 16 vCPUs, summing to 55 s."]}}